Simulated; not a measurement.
{"formula": "LaSnF7", "space_group": "P2_1", "property": "dielectric response", "method": {"name": "r²SCAN perturbation theory, at 0 K", "program": "dft", "known_error": "In our tests against measurements, in r²SCAN, electronic permittivities of main-group and closed-shell compounds were typically 4% too high (65 crystals), and static ones under 20 were 4% off (85, mostly measured at room temperature)."}, "notes": ["The indices and the reflectance, at normal incidence, hold well below the gap and above the vibrations, and the polarisability is by Clausius and Mossotti's relation. A single permittivity is a mean over directions, and the single index and the reflectance follow from the mean electronic permittivity. The principal indices are listed lowest first, and the birefringence is their spread.", "Tensors have x along a and y in the plane of a and b, and a Born tensor is that of the atom at its site's listed position, with a row for each direction of the field. An element's sites are numbered in the structure's order.", "The listed frequencies are harmonic, at Γ and transverse, with each degenerate set given once. Stability away from Γ wasn't calculated.", "The static permittivity is for a cell that keeps its shape, so it leaves out any part from a piezoelectric strain.", "The values leave out spin–orbit coupling.", "The remaining notes are on the crystal's structure and ground state.", "The gap of a halide in r²SCAN is typically 25 to 35% too narrow, by our tests."], "caution": "The crystal's structure or ground state is in some doubt; see the notes after the results.", "structure": {"cell": {"a": 6.29, "b": 5.808, "c": 8.459, "beta": 102.05}, "sites": [["La", "2a", 0.1621, 0, 0.1884], ["Sn", "2a", 0.3073, 0.0106, 0.7228], ["F", "2a", 0.0609, 0.7977, 0.7123], ["F", "2a", 0.0643, 0.6709, 0.0305], ["F", "2a", 0.1113, 0.2795, 0.7077], ["F", "2a", 0.2613, 0.001, 0.4861], ["F", "2a", 0.3588, 0.021, 0.9607], ["F", "2a", 0.4524, 0.729, 0.2739], ["F", "2a", 0.4781, 0.258, 0.2609]], "relaxed_in": "r²SCAN", "starting_structure": "a guess, made by putting other elements into another crystal's structure, and relaxing or resizing it with learned potentials"}, "values": {"static_permittivity": 6.52, "electronic_permittivity": 2.16, "ionic_permittivity": 4.36, "refractive_index": 1.47, "principal_refractive_indices": [1.465, 1.467, 1.476], "birefringence": 0.011, "reflectance_below_the_gap": 0.036, "electronic_polarisability_Å3_per_formula_unit": 10.1, "static_permittivity_tensor": [[6.42, 0, -0.15], [0, 6.79, 0], [-0.15, 0, 6.34]], "electronic_permittivity_tensor": [[2.15, 0, 0.01], [0, 2.15, 0], [0.01, 0, 2.18]], "born_charges_e": [{"site": "La", "mean": 4.11, "tensor": [[3.98, -0.09, 0.12], [-0.1, 4.1, -0.07], [0.07, 0.11, 4.25]]}, {"site": "Sn", "mean": 3.93, "tensor": [[3.99, -0.08, -0.12], [0.07, 3.88, 0], [-0.05, 0.04, 3.9]]}, {"site": "F1", "mean": -1.1, "tensor": [[-1.3, -0.61, 0.14], [-0.66, -1.26, 0.11], [0.16, 0.14, -0.74]]}, {"site": "F2", "mean": -1.28, "tensor": [[-0.86, -0.36, -0.37], [-0.37, -1.51, -0.79], [-0.34, -0.71, -1.48]]}, {"site": "F3", "mean": -1.11, "tensor": [[-1.31, 0.63, 0.17], [0.63, -1.28, -0.11], [0.18, -0.12, -0.74]]}, {"site": "F4", "mean": -1.18, "tensor": [[-0.67, 0.01, 0], [-0.01, -0.65, -0.03], [0.02, -0.02, -2.22]]}, {"site": "F5", "mean": -1.04, "tensor": [[-0.92, -0.01, 0.4], [-0.01, -0.67, 0.01], [0.34, 0, -1.55]]}, {"site": "F6", "mean": -1.17, "tensor": [[-1.49, 0.73, -0.18], [0.71, -1.28, 0.15], [-0.19, 0.17, -0.72]]}, {"site": "F7", "mean": -1.15, "tensor": [[-1.41, -0.69, -0.16], [-0.71, -1.31, -0.16], [-0.18, -0.16, -0.71]]}], "infrared_active_frequencies_cm-1": [37, 43, 61, 64, 72, 74, 102, 108, 124, 125, 131, 133, 137, 144, 145, 147, 149, 152, 166, 170, 174, 184, 185, 195, 211, 224, 235, 235, 239, 246, 247, 256, 265, 265, 271, 276, 299, 341, 391, 453, 463, 466, 532, 532, 541, 548, 548, 553, 569, 605, 619], "permittivity_that_each_adds": [0.01, 0.08, 0.01, 0.02, 0.02, 0.01, 0.01, 0.19, 0.03, 0.04, 0.02, 0.0, 0.41, 0.2, 0.17, 0.38, 0.02, 0.15, 0.81, 0.07, 0.08, 0.08, 0.25, 0.08, 0.09, 0.03, 0.04, 0.08, 0.0, 0.02, 0.03, 0.06, 0.0, 0.0, 0.0, 0.04, 0.01, 0.13, 0.14, 0.0, 0.0, 0.0, 0.05, 0.13, 0.11, 0.05, 0.16, 0.0, 0.04, 0.0, 0.0], "other_optical_frequencies_cm-1": [], "highest_polar_longitudinal_frequency_cm-1": 629}, "ground_state": {"method": "r²SCAN", "program": "dft", "energy_above_hull_meV_per_atom": 6, "magnetic_order": "none"}, "notes_on_the_results": {"notes": ["Of the 4.36 that the ions add to the mean permittivity, 0.81 comes from the vibration at 166 cm⁻¹ (kinetic energy 71% F and 28% La), 0.41 from that at 137 cm⁻¹ (57% F, 33% La and 10% Sn) and 0.38 from that at 147 cm⁻¹ (46% F, 38% La and 16% Sn). The lowest vibration that adds 0.1 or more is at 108 cm⁻¹ (62% F, 20% Sn and 18% La), and adds 0.19. The polar vibrations' mean frequency, weighted by what each adds and taken over inverse squares, is 165 cm⁻¹. That leaves out those under 61 cm⁻¹, which together add only 0.09.", "The lowest optical vibration's kinetic energy is 95% F, and the highest one's 99% F.", "The remaining notes are on the crystal's structure and ground state.", "The crystal lies 6 meV per atom above another structure of this formula, one from the Materials Project in space group P2_1/c."]}, "run_times": {"this_property": ["r²SCAN DFPT Γ-point phonons, permittivity and Born charges with their ground state (18 atoms, 36 k-points, further k-points of its own for the field's response): 45 s on 16 vCPUs (AMD EPYC)."]}}